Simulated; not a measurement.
{"formula": "Sr2InGa4Al3", "space_group": "P-4m2", "property": "plasma frequency and Fermi velocity", "method": {"name": "r²SCAN", "program": "The DFT code and BoltzTraP2 26.3.1", "known_error": "In our tests on 28 metals, its plasma frequencies missed the measured ones by 13% in the median and were mostly too high, most of all in the magnets Fe and FeSn, at 1.7 and 2.6 times the measured."}, "notes": ["The sums over the Fermi surface are at 300 K, without spin–orbit coupling. The plasma frequency is Drude's, unscreened. All electrons are taken to have one mean free path λ, which isn't calculated. Correlations that make electrons heavier are left out."], "caution": "Some of these results are doubtful; see the notes after them.", "structure": {"cell": {"a": 4.499, "c": 10.946}, "sites": [["Sr", "2g", 0, 0.5, 0.2598], ["In", "1a", 0, 0, 0], ["Ga", "1c", 0.5, 0.5, 0.5], ["Ga", "1d", 0, 0, 0.5], ["Ga", "2g", 0, 0.5, 0.857], ["Al", "1b", 0.5, 0.5, 0], ["Al", "2g", 0, 0.5, 0.6252]], "relaxed_in": "r²SCAN", "starting_structure": "a calculated one from the Alexandria database"}, "values": {"plasma_frequency_eV": 4.28, "rms_fermi_velocity_1e5_m_per_s": 8.47, "resistivity_times_mean_free_path_1e-16_ohm_m2": 24.4, "lowest_plasma_frequency_eV": 2.36, "highest_plasma_frequency_eV": 4.97, "resistivity_times_mean_free_path_along_best_axis_1e-16_ohm_m2": 18.5, "resistivity_times_mean_free_path_along_worst_axis_1e-16_ohm_m2": 66.2}, "ground_state": {"method": "r²SCAN", "program": "dft", "energy_above_hull_meV_per_atom": 35, "magnetic_order": "none"}, "notes_on_the_results": {"notes": ["The plasma frequency is 4.97 eV in the ab plane and 2.36 along c, with a root mean square of 4.28. On their own k-mesh, these sums have 0.22 states per eV and atom at the Fermi level.", "The resistivity times λ is 18.5 × 10⁻¹⁶ Ω m² in the ab plane and 66.2 along c, with a harmonic mean of 24.4.", "These figures aren't quite converged: between the two densest k-meshes that were used, the lowest, the middle and the highest plasma frequency differ by 0.01, 0.18 and 0.18 eV, and their root mean square by 3%.", "A check of the slopes at some points suggests that the interpolation makes the plasma frequency about 3% too low."]}, "run_times": {"this_property": ["r²SCAN single point with band energies (10 atoms, 196 k-points, bands at 50 k-points): 22 s on 4 vCPUs (AMD EPYC).", "r²SCAN single point with band energies, 17 runs (10 atoms, 196 k-points): from 11 s (bands at 243 k-points) to 79 s (bands at 2,232 k-points) on 16 vCPUs (AMD EPYC), summing to 11 min.", "BoltzTraP2, band interpolation and Boltzmann transport, 5 runs (10 atoms, 5 bands): from 5 s (50 irreducible k-points) to 20 s (1,536 irreducible k-points) on 4 vCPUs (AMD EPYC), summing to 48 s.", "BoltzTraP2, band interpolation and Boltzmann transport, 2 runs (10 atoms, 5 bands): 88 s (4,125 irreducible k-points) and 10 min (11,160 irreducible k-points) on 32 vCPUs (AMD EPYC).", "Together these used 9.1 vCPU-hours."]}}